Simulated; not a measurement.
{"material": "amorphous Si₀.₉La₀.₁O₁.₁₉N₀.₅₁ on GaN", "family": "amorphous insulators on GaN and silicon carbide", "design": {"channel": "GaN", "host": "Si", "guest": "La", "share": 0.1, "nitrogen": 0.3}, "what": "one cell of amorphous Si₀.₉La₀.₁O₁.₁₉N₀.₅₁", "formula": "La4N22O51Si39", "method": "Quenched from the melt with the learned potential PET-MAD, which also gave the vibrations, and relaxed with its cell in r²SCAN (our DFT code). The gap with vibrations is from one snapshot, so its difference from the gap at rest is noisy. A gap is at Γ. It passes over one filled level for every 20 anions, and up to as many empty ones that are spread over fewer than ten atoms. The optical permittivity is from r²SCAN in VASP.", "check_against_measurements": {"summary": "Barriers for holes were compared with 18 photoemission values from three groups, mostly of simple oxides on GaN. A change of insulator within one group's values was 0.63 eV off, against 1.03 eV for predicting no change, but among the metal oxides alone it was hardly better than predicting no change. Barriers for electrons failed the same check (1.6 eV off, no better than no change), and oxynitrides, the interface's own dipole and the other properties are unchecked.", "properties": {"barrier for holes": {"bar": "missed, with an error in a change of 0.63 eV, where 0.5 was allowed and predicting no change gives 1.03", "least_change_taken_as_resolved": "0.65 eV"}}, "failed": {"barrier for electrons": "an error in a change of 1.63 eV, against a bar of 0.50 and 1.60 for predicting no change"}}, "known_limit": "Against 12 measured cases on GaN and SiC, ten of this method's conduction edges were within about 0.8 eV, as often high as low. MgO's was about 3 eV too low, and that of an oxide of Al and Ti 1.5 eV too high. So a change in the barrier for electrons between insulators was no better than predicting none.", "caveats": ["By our own rule, a cell is partly crystallised if its cations' strongest Bragg peak is over half a perfect crystal's. Glassy ones have 0.15 to 0.4 of it, and some lie between.", "The hybrid's gaps of these glasses can miss those of real films by about 2 eV either way. Silica's is 9.9 eV against a measured 8.9 (Afanas'ev and Stesmans, 2000), and MgO's barriers on GaN are 2.3 eV for holes and 0.1 for electrons, against a measured 1.2 and 2.8 (Supardan and colleagues, 2019)."], "quench_ps": 13.8, "partly_crystallised": false, "density_g_cm3": 2.818, "optical_permittivity_zz": 2.826, "gap_ev": {"r2scan": 4.363, "hse06": 5.221, "dielectric_dependent_pbe0": 6.89, "dielectric_dependent_pbe0_with_vibrations": 6.446}, "cations": {"La": {"anions_around": 6.5, "median_bond_angstrom": 2.633}, "Si": {"anions_around": 3.974, "median_bond_angstrom": 1.651}}, "largest_force_left_ev_angstrom": 0.04, "structure_from_learned_potential": {"lattice_angstrom": [[11.795, 0.0, 0.0], [0.0, 11.795, 0.0], [0.0, 0.0, 11.795]], "sites_fractional": [["Si", 0.5352, 0.3738, 0.9949], ["O", 0.5572, 0.3095, 0.123], ["O", 0.005, 0.5058, 0.118], ["O", 0.9468, 0.1867, 0.8028], ["N", 0.4162, 0.4451, 0.03], ["O", 0.9726, 0.0345, 0.951], ["Si", 0.7278, 0.7614, 0.5175], ["La", 0.8119, 0.1001, 0.2501], ["N", 0.3243, 0.3411, 0.5624], ["Si", 0.5128, 0.712, 0.2126], ["N", 0.7747, 0.4584, 0.3132], ["O", 0.8151, 0.43, 0.723], ["Si", 0.1647, 0.2434, 0.0198], ["Si", 0.4433, 0.0458, 0.7289], ["O", 0.1606, 0.9288, 0.949], ["O", 0.6254, 0.1011, 0.1096], ["O", 0.0203, 0.4633, 0.8049], ["Si", 0.2713, 0.9255, 0.8654], ["O", 0.7691, 0.9892, 0.6711], ["O", 0.1229, 0.6616, 0.7996], ["Si", 0.3466, 0.806, 0.0573], ["Si", 0.1422, 0.526, 0.7991], ["N", 0.7274, 0.6805, 0.3919], ["O", 0.1784, 0.1169, 0.0759], ["Si", 0.7312, 0.0798, 0.0161], ["Si", 0.8157, 0.8277, 0.0369], ["O", 0.0949, 0.1929, 0.4187], ["N", 0.9217, 0.0398, 0.4103], ["O", 0.7898, 0.8969, 0.3154], ["N", 0.6916, 0.2346, 0.3315], ["O", 0.4103, 0.9137, 0.4125], ["N", 0.8255, 0.1871, 0.0309], ["O", 0.0325, 0.2537, 0.9893], ["O", 0.1236, 0.4031, 0.49], ["Si", 0.332, 0.9808, 0.5024], ["Si", 0.2904, 0.4049, 0.9808], ["O", 0.2004, 0.7096, 0.3526], ["N", 0.1987, 0.3646, 0.0904], ["O", 0.5269, 0.235, 0.4932], ["Si", 0.1371, 0.3182, 0.3827], ["Si", 0.1353, 0.9204, 0.64], ["O", 0.7742, 0.7532, 0.1507], ["Si", 0.2924, 0.06, 0.1277], ["N", 0.5755, 0.9919, 0.7292], ["N", 0.7063, 0.7632, 0.6705], ["N", 0.7652, 0.7889, 0.9114], ["Si", 0.3829, 0.1761, 0.9252], ["La", 0.4276, 0.434, 0.2505], ["O", 0.1272, 0.2671, 0.677], ["O", 0.6525, 0.4317, 0.9716], ["La", 0.8172, 0.4342, 0.0827], ["Si", 0.0239, 0.9095, 0.9442], ["Si", 0.1964, 0.3689, 0.6084], ["Si", 0.7879, 0.7365, 0.7877], ["O", 0.9567, 0.8373, 0.0409], ["Si", 0.7226, 0.781, 0.2764], ["N", 0.5791, 0.8213, 0.2824], ["O", 0.3988, 0.6506, 0.2667], ["Si", 0.0273, 0.1719, 0.6913], ["Si", 0.7724, 0.3382, 0.3915], ["Si", 0.6563, 0.9029, 0.6494], ["O", 0.3431, 0.8206, 0.9212], ["Si", 0.7211, 0.3492, 0.6638], ["O", 0.0726, 0.3743, 0.2784], ["O", 0.229, 0.4972, 0.8994], ["O", 0.1935, 0.4882, 0.6777], ["O", 0.2525, 0.7264, 0.1193], ["N", 0.506, 0.2588, 0.8987], ["O", 0.3244, 0.9298, 0.1128], ["N", 0.6222, 0.8642, 0.512], ["N", 0.4517, 0.1864, 0.6947], ["O", 0.7464, 0.3521, 0.5288], ["N", 0.3998, 0.1392, 0.069], ["N", 0.6903, 0.2159, 0.7264], ["O", 0.8469, 0.5291, 0.9269], ["O", 0.5884, 0.3892, 0.7], ["Si", 0.9626, 0.1656, 0.455], ["N", 0.2701, 0.2665, 0.9199], ["Si", 0.5155, 0.1798, 0.1427], ["Si", 0.5549, 0.2682, 0.7616], ["Si", 0.0231, 0.7392, 0.744], ["O", 0.3894, 0.9777, 0.6239], ["O", 0.8525, 0.8233, 0.5106], ["O", 0.9405, 0.1923, 0.5868], ["Si", 0.3339, 0.1705, 0.3352], ["O", 0.8951, 0.2642, 0.3813], ["O", 0.2031, 0.9441, 0.518], ["O", 0.6092, 0.6102, 0.2127], ["O", 0.2696, 0.2927, 0.3358], ["O", 0.2727, 0.0739, 0.2642], ["O", 0.4712, 0.7577, 0.0904], ["N", 0.9005, 0.6538, 0.7431], ["O", 0.9989, 0.8237, 0.3519], ["O", 0.7097, 0.0539, 0.8867], ["Si", 0.9021, 0.9011, 0.4045], ["Si", 0.1141, 0.4509, 0.1696], ["O", 0.7749, 0.9598, 0.0742], ["N", 0.4663, 0.1928, 0.2819], ["Si", 0.2592, 0.664, 0.2422], ["N", 0.3611, 0.0454, 0.8518], ["Si", 0.938, 0.1661, 0.941], ["O", 0.5539, 0.4927, 0.3823], ["Si", 0.5491, 0.9086, 0.3959], ["Si", 0.5756, 0.1774, 0.3793], ["Si", 0.4119, 0.2396, 0.5682], ["La", 0.0474, 0.6812, 0.4563], ["N", 0.0637, 0.7979, 0.6192], ["O", 0.5932, 0.0391, 0.379], ["O", 0.9971, 0.8479, 0.8252], ["O", 0.3427, 0.1215, 0.4687], ["Si", 0.8922, 0.515, 0.8023], ["O", 0.2275, 0.8948, 0.7408], ["O", 0.2195, 0.5319, 0.2241], ["Si", 0.669, 0.5508, 0.3363], ["Si", 0.6973, 0.0758, 0.7527], ["O", 0.0777, 0.0427, 0.677]]}, "structure_after_r2scan": {"lattice_angstrom": [[12.061, -0.147, 0.27], [-0.147, 11.534, -0.165], [0.27, -0.165, 11.764]], "sites_fractional": [["Si", 0.5313, 0.3833, 0.995], ["O", 0.547, 0.3186, 0.1232], ["O", 0.0, 0.5001, 0.1355], ["O", 0.9569, 0.1908, 0.8109], ["N", 0.413, 0.455, 0.0287], ["O", 0.9807, 0.0368, 0.9598], ["Si", 0.7246, 0.7565, 0.5105], ["La", 0.8115, 0.0941, 0.251], ["N", 0.3338, 0.3417, 0.5633], ["Si", 0.5139, 0.7091, 0.2015], ["N", 0.7662, 0.4562, 0.3068], ["O", 0.8153, 0.429, 0.7249], ["Si", 0.1687, 0.2451, 0.0317], ["Si", 0.4433, 0.0435, 0.7309], ["O", 0.1579, 0.9188, 0.9532], ["O", 0.6234, 0.1079, 0.1045], ["O", 0.02, 0.4621, 0.7958], ["Si", 0.2682, 0.9209, 0.8662], ["O", 0.7641, 0.9882, 0.6674], ["O", 0.1149, 0.6649, 0.8041], ["Si", 0.3534, 0.8003, 0.0457], ["Si", 0.1407, 0.5277, 0.8042], ["N", 0.715, 0.6763, 0.3838], ["O", 0.1824, 0.1176, 0.0883], ["Si", 0.7322, 0.084, 0.015], ["Si", 0.8092, 0.8253, 0.0289], ["O", 0.087, 0.1893, 0.4214], ["N", 0.9083, 0.0411, 0.4131], ["O", 0.7937, 0.8881, 0.3093], ["N", 0.6946, 0.2323, 0.328], ["O", 0.4164, 0.9056, 0.4138], ["N", 0.8286, 0.1916, 0.0326], ["O", 0.0404, 0.2535, 0.0028], ["O", 0.1385, 0.4032, 0.4965], ["Si", 0.338, 0.9741, 0.5056], ["Si", 0.2881, 0.4138, 0.9842], ["O", 0.2182, 0.7517, 0.341], ["N", 0.201, 0.3735, 0.1013], ["O", 0.5323, 0.2327, 0.4947], ["Si", 0.1401, 0.3137, 0.3883], ["Si", 0.1366, 0.9194, 0.6419], ["O", 0.7661, 0.7465, 0.1399], ["Si", 0.2933, 0.0575, 0.131], ["N", 0.5729, 0.9907, 0.7326], ["N", 0.7045, 0.7583, 0.6643], ["N", 0.7589, 0.7883, 0.9036], ["Si", 0.3815, 0.1788, 0.9293], ["La", 0.4166, 0.4342, 0.2499], ["O", 0.1346, 0.2666, 0.677], ["O", 0.6503, 0.4379, 0.9723], ["La", 0.8127, 0.4337, 0.083], ["Si", 0.0233, 0.9073, 0.9452], ["Si", 0.2078, 0.3705, 0.6117], ["Si", 0.7848, 0.7349, 0.7781], ["O", 0.9467, 0.8329, 0.0357], ["Si", 0.7193, 0.7745, 0.2697], ["N", 0.5811, 0.818, 0.2759], ["O", 0.3974, 0.6507, 0.2578], ["Si", 0.031, 0.1746, 0.6924], ["Si", 0.7705, 0.3401, 0.3903], ["Si", 0.6526, 0.8995, 0.6482], ["O", 0.3423, 0.8143, 0.9106], ["Si", 0.7198, 0.3525, 0.6643], ["O", 0.0761, 0.3707, 0.2901], ["O", 0.2176, 0.5008, 0.9086], ["O", 0.2064, 0.4902, 0.687], ["O", 0.2614, 0.7142, 0.1065], ["N", 0.5031, 0.2629, 0.9005], ["O", 0.325, 0.9261, 0.1035], ["N", 0.6219, 0.8608, 0.51], ["N", 0.453, 0.1869, 0.6966], ["O", 0.7427, 0.3616, 0.5282], ["N", 0.3987, 0.142, 0.0722], ["N", 0.6862, 0.2179, 0.7243], ["O", 0.8564, 0.5297, 0.9302], ["O", 0.5906, 0.3946, 0.7041], ["Si", 0.9549, 0.1687, 0.4597], ["N", 0.2715, 0.2686, 0.9274], ["Si", 0.5138, 0.1826, 0.1411], ["Si", 0.5538, 0.271, 0.7631], ["Si", 0.021, 0.7379, 0.7426], ["O", 0.3938, 0.9714, 0.6248], ["O", 0.8508, 0.8134, 0.5011], ["O", 0.9426, 0.1967, 0.595], ["Si", 0.3382, 0.1645, 0.3405], ["O", 0.891, 0.2676, 0.3885], ["O", 0.2102, 0.9399, 0.5209], ["O", 0.602, 0.6012, 0.2053], ["O", 0.2695, 0.2846, 0.3386], ["O", 0.2787, 0.0634, 0.2696], ["O", 0.4754, 0.7581, 0.0811], ["N", 0.8989, 0.6529, 0.7397], ["O", 0.002, 0.8306, 0.3431], ["O", 0.7118, 0.0586, 0.8852], ["Si", 0.8995, 0.8982, 0.3993], ["Si", 0.1093, 0.4541, 0.183], ["O", 0.7706, 0.961, 0.0705], ["N", 0.4691, 0.1899, 0.2844], ["Si", 0.2632, 0.6753, 0.2375], ["N", 0.3583, 0.0443, 0.8544], ["Si", 0.9459, 0.1693, 0.9482], ["O", 0.544, 0.4846, 0.3769], ["Si", 0.552, 0.9032, 0.3952], ["Si", 0.5771, 0.1762, 0.3757], ["Si", 0.4184, 0.24, 0.5716], ["La", 0.0673, 0.6928, 0.4405], ["N", 0.066, 0.7938, 0.6173], ["O", 0.5969, 0.0358, 0.3741], ["O", 0.9963, 0.8537, 0.8215], ["O", 0.3478, 0.1175, 0.4731], ["Si", 0.8951, 0.5143, 0.8012], ["O", 0.2234, 0.8965, 0.7415], ["O", 0.1998, 0.5484, 0.246], ["Si", 0.6584, 0.5442, 0.3291], ["Si", 0.6942, 0.0767, 0.7528], ["O", 0.0771, 0.0428, 0.6749]]}, "run_times": ["r²SCAN and HSE06 on the channel's crystal in our DFT code (4 atoms): 11 s on 16 vCPUs (Intel Xeon).", "melt, quench and vibrations of the glass with PET-MAD, 6 runs (116 atoms): 2,713 to 3,152 s each on 4 vCPUs (AMD EPYC).", "r²SCAN relaxation of the glass in our DFT code, 6 runs (116 atoms): 167 to 418 s each on 16 vCPUs (AMD EPYC, Intel Xeon).", "levels of the glass in our DFT code, once with HSE06 and twice with dielectric-dependent PBE0, 6 runs (116 atoms): 195 to 285 s each on 16 vCPUs (AMD EPYC).", "melt and quench of the insulator on the channel with PET-MAD, 10 runs (305 atoms): 1,014 to 4,996 s each on 16 vCPUs (AMD EPYC, Intel Xeon).", "r²SCAN relaxation of the stack in our DFT code, 10 runs (395 atoms): 495 to 1,679 s each on 16 vCPUs (AMD EPYC, Intel Xeon)."]}